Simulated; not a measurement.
{"material": "amorphous SiO₂/largely crystalline HfO₂ with an oxide layer of 75% Ba and 25% Sr", "family": "dipole layers between amorphous silica and largely crystalline hafnia", "design": {"dopant": "Sr", "codopant": "Ba", "share": 75}, "added_cations_1e14_per_cm2": {"Ba": 5.44, "Sr": 1.81}, "method": "Learned potentials made this structure. NEP89 quenched the two films, and PET-MAD relaxed them, and then, with every mass set to 25 u, melted the middle of the stack at 5000 K, held it at 3200 K for 4.5 ps, cooled it to 1400 K in 9 ps and then to 100 K, and relaxed it. r²SCAN at 500 eV (PAW, Γ point, dipole correction) then relaxed it for up to 12 steps, towards 0.12 eV/Å. Atoms tagged 0 stayed where the potentials put them, and those tagged 2 moved as one body. The undoped stacks' and crystalline oxides' values were calculated beforehand in the DFT code, with the same PAW files. A threshold shift is the vacuum step of a blank, which is the same stack with a layer of HfO₂, less this stack's.", "check_against_measurements": "This method missed its check: for six elements, differences between mean shifts were 0.32 V off, where 0.25 was allowed and predicting no change gives 0.44. That supports a large change's direction, and not its size. The other quantities are unchecked. No measured shift was compared for Ba. Measured with Sr alone, in other stacks: the most negative of five caps of unknown dose (Kirsch et al., Applied Physics Letters, 2008), whose shifts were 0.25 to 0.6 V in size (Sivasubramani et al., VLSI Symposium 2007).", "limits": "There is no silicon channel, gate metal or fixed charge, and the layer was put at the interface by hand. The potentials have no explicit long-range electrostatics. PET-MAD's energies favour large dipoles more than r²SCAN's do, so it probably exaggerates differences between layers. The slab's free faces can set its gap. The melt's height is fixed by an assumed volume for each oxide, which the added thickness mostly repeats.", "note": "This is one small glass. Its step scatters from glass to glass by 0.6 to 1.2 V, depending on the layer, so only the mean of many is a prediction. A state's shares are as the DFT code divides it among the atoms, and another division would give other shares.", "zero_of_the_shifts": "The blank only adds HfO₂ to HfO₂, which should shift nothing, yet its vacuum step lies 0.26 ± 0.05 V from that of the stack with no layer, for an unknown cause. So the zero of these shifts is unsure by about that much, and those from the blank were mostly more negative than the measured ones.", "threshold_shift_of_all_cells_V": {"mean": -1.369, "standard_error": 0.078, "cells": 128, "mean_from_the_stack_with_no_layer": -1.104}, "r2SCAN": {"vacuum_step_hafnia_less_silica_eV": -0.116, "slab_gap_eV": 3.68, "highest_filled_state_shares": {"O": 0.95, "Si": 0.01, "Hf": 0.04, "Ba": 0.0, "Sr": 0.01}, "lowest_empty_state_shares": {"O": 0.49, "Si": 0.02, "Hf": 0.43, "Ba": 0.05, "Sr": 0.0}, "threshold_shift_V": -0.85, "largest_force_left_eV_per_angstrom": 0.046, "dopants": {"Ba": {"effective_coordination_number": 5.53, "oxygen_bond_angstrom": 2.711, "share_of_its_oxygens_on_Si": 0.57, "share_of_its_oxygens_on_Hf": 0.6}, "Sr": {"effective_coordination_number": 6.08, "oxygen_bond_angstrom": 2.577, "share_of_its_oxygens_on_Si": 0.62, "share_of_its_oxygens_on_Hf": 0.54}}, "Si_O_Si_bridges": 39, "oxygens_on_one_Si": 18, "O_O_bonds": 0}, "HSE06_on_that_structure": {"vacuum_step_hafnia_less_silica_eV": -0.172, "slab_gap_eV": 4.675}, "structure_from_the_learned_potentials": {"cell_angstrom": [10.5, 10.5, 29.0], "elements": "O Si Si Si O O O Si O O O O O O O Si O O Si Si O O Si O O Si O O Si O Si O Si O Si O O O Si O O O O O Si Si O O O Si O O O O Si O O Si O O O O O Si O Si O Si Si Si O O O O Hf O O O Hf Hf O Hf O Hf Hf O O Hf O O O O Hf O O O O Hf Hf O O O Hf O O Hf O O O O Hf O Hf Hf O O Hf Hf Hf O O O O O O O O O Hf O O Hf Hf Hf Hf O O O O Hf O O O O O O Ba Ba O O O Ba Ba O O Sr Ba Ba O Sr", "tags": "0001010110010101001110110111000101111000000100001001010101111010110001011212121111122222121211121222222211212221121212112122121111212212112221111111111111111111", "positions_angstrom": [[7.743, 0.365, 5.378], [9.655, 6.299, 7.997], [7.18, 1.645, 6.253], [8.832, 6.366, 11.134], [1.966, 5.513, 5.58], [2.674, 3.977, 9.495], [10.245, 7.582, 7.212], [2.294, 9.349, 10.112], [0.839, 9.994, 10.524], [6.762, 8.245, 5.184], [7.498, 1.3, 7.831], [9.454, 1.251, 10.016], [8.402, 5.485, 7.346], [2.783, 9.619, 13.278], [0.429, 5.288, 7.918], [8.185, 0.751, 10.961], [3.124, 0.401, 6.604], [3.268, 7.054, 7.342], [3.249, 6.127, 13.405], [2.441, 3.264, 10.946], [7.356, 5.743, 11.213], [9.973, 4.476, 5.626], [3.987, 7.152, 10.863], [4.771, 8.342, 11.667], [5.882, 6.712, 7.171], [6.514, 9.56, 16.49], [5.156, 0.203, 12.94], [7.341, 10.218, 9.93], [1.796, 0.036, 7.474], [5.55, 1.588, 6.054], [4.544, 6.226, 7.929], [2.524, 7.786, 10.516], [3.195, 3.532, 8.021], [9.273, 6.668, 9.532], [0.672, 5.203, 12.793], [10.024, 5.356, 11.679], [0.195, 4.914, 14.302], [1.057, 1.199, 8.369], [6.973, 10.341, 8.38], [4.412, 6.795, 5.044], [4.245, 4.676, 7.547], [9.366, 8.758, 5.192], [4.045, 2.17, 8.13], [4.008, 5.916, 11.923], [7.913, 9.271, 5.773], [8.308, 4.665, 5.949], [7.144, 5.593, 5.145], [2.264, 9.379, 8.52], [3.844, 2.849, 11.551], [2.872, 6.86, 5.765], [5.365, 10.351, 8.022], [4.68, 6.524, 9.52], [7.734, 9.245, 7.421], [3.427, 10.266, 10.803], [6.051, 6.814, 5.559], [1.401, 2.012, 10.807], [7.751, 3.126, 5.923], [4.051, 9.785, 12.281], [8.698, 0.074, 12.321], [1.713, 6.514, 12.921], [1.658, 4.07, 12.133], [1.903, 3.441, 7.009], [8.876, 7.583, 12.202], [0.908, 4.65, 6.486], [3.19, 4.801, 14.344], [1.206, 1.887, 16.616], [0.64, 10.018, 6.503], [0.274, 8.526, 6.012], [4.538, 0.976, 7.172], [0.518, 1.019, 9.912], [1.712, 7.989, 5.374], [7.279, 2.015, 11.336], [0.474, 5.481, 17.839], [2.256, 5.643, 22.135], [9.322, 0.407, 17.517], [10.229, 2.148, 21.928], [8.948, 7.37, 20.159], [2.257, 9.143, 22.137], [5.069, 1.933, 19.917], [4.928, 5.064, 15.688], [1.652, 3.286, 16.039], [10.207, 5.651, 19.705], [0.819, 1.879, 18.226], [3.722, 9.142, 23.535], [6.387, 0.399, 22.433], [7.502, 2.15, 22.136], [4.974, 5.648, 21.951], [6.387, 7.397, 22.433], [5.149, 10.433, 16.126], [5.017, 0.396, 23.908], [8.099, 5.753, 18.116], [7.833, 3.899, 23.952], [10.252, 9.064, 19.763], [8.743, 2.418, 18.024], [3.551, 2.201, 18.575], [7.499, 9.148, 22.138], [1.054, 0.296, 20.373], [3.722, 2.142, 23.535], [8.979, 2.147, 23.516], [10.271, 7.397, 23.882], [7.831, 0.4, 23.951], [10.228, 5.646, 21.928], [3.721, 5.642, 23.533], [4.974, 9.148, 21.952], [0.982, 7.336, 20.206], [1.512, 5.441, 16.094], [2.574, 7.392, 23.951], [2.577, 0.901, 16.575], [2.574, 3.892, 23.951], [5.018, 7.394, 23.908], [1.142, 0.392, 22.416], [6.869, 8.32, 15.551], [4.99, 9.302, 19.801], [1.142, 3.892, 22.413], [3.74, 0.377, 20.304], [2.574, 0.392, 23.956], [7.28, 3.82, 18.524], [8.979, 5.646, 23.515], [10.019, 2.386, 19.791], [8.877, 8.842, 18.071], [10.273, 3.894, 23.884], [0.914, 3.97, 20.262], [10.27, 0.397, 23.883], [5.018, 3.896, 23.909], [5.706, 4.706, 17.52], [4.975, 2.149, 21.952], [6.255, 0.337, 20.279], [6.088, 2.037, 18.111], [2.318, 0.343, 18.833], [7.699, 0.185, 16.382], [2.257, 2.141, 22.137], [7.545, 7.522, 18.811], [1.142, 7.393, 22.413], [8.978, 9.146, 23.516], [4.585, 1.733, 16.842], [7.501, 5.648, 22.136], [5.996, 7.507, 20.163], [8.844, 4.044, 19.956], [7.832, 7.397, 23.95], [6.387, 3.898, 22.434], [10.227, 9.147, 21.928], [1.004, 7.256, 15.572], [9.217, 0.45, 19.582], [4.164, 7.095, 14.305], [6.557, 5.458, 14.747], [10.488, 1.077, 15.92], [8.831, 6.413, 15.618], [5.982, 3.84, 10.4], [6.211, 9.019, 18.043], [3.476, 9.158, 18.48], [3.326, 5.942, 16.825], [3.662, 5.534, 19.404], [2.899, 2.1, 13.752], [0.715, 9.73, 18.084], [4.877, 2.974, 15.39], [6.502, 7.354, 13.164], [7.09, 1.428, 13.869], [0.181, 9.051, 13.098], [6.072, 3.734, 20.185], [3.004, 8.621, 15.934]]}, "structure_after_r2SCAN": {"cell_angstrom": [10.5, 10.5, 29.0], "elements": "O Si Si Si O O O Si O O O O O O O Si O O Si Si O O Si O O Si O O Si O Si O Si O Si O O O Si O O O O O Si Si O O O Si O O O O Si O O Si O O O O O Si O Si O Si Si Si O O O O Hf O O O Hf Hf O Hf O Hf Hf O O Hf O O O O Hf O O O O Hf Hf O O O Hf O O Hf O O O O Hf O Hf Hf O O Hf Hf Hf O O O O O O O O O Hf O O Hf Hf Hf Hf O O O O Hf O O O O O O Ba Ba O O O Ba Ba O O Sr Ba Ba O Sr", "tags": "0001010110010101001110110111000101111000000100001001010101111010110001011212121111122222121211121222222211212221121212112122121111212212112221111111111111111111", "positions_angstrom": [[7.743, 0.365, 5.378], [9.655, 6.299, 7.997], [7.18, 1.645, 6.253], [8.892, 6.215, 11.112], [1.966, 5.513, 5.58], [2.653, 3.948, 9.477], [10.245, 7.582, 7.212], [2.308, 9.252, 10.11], [0.852, 9.896, 10.518], [6.762, 8.245, 5.184], [7.498, 1.3, 7.831], [9.497, 1.194, 10.028], [8.402, 5.485, 7.346], [2.8, 9.388, 13.219], [0.429, 5.288, 7.918], [8.237, 0.664, 10.965], [3.124, 0.401, 6.604], [3.268, 7.054, 7.342], [3.276, 5.848, 13.352], [2.529, 3.136, 10.88], [7.423, 5.578, 11.126], [9.973, 4.476, 5.626], [3.974, 7.022, 10.853], [4.802, 8.166, 11.668], [5.882, 6.712, 7.171], [6.692, 9.03, 16.317], [5.158, 0.06, 12.915], [7.355, 10.189, 9.917], [1.796, 0.036, 7.474], [5.55, 1.588, 6.054], [4.544, 6.226, 7.929], [2.526, 7.675, 10.475], [3.195, 3.532, 8.021], [9.308, 6.651, 9.537], [0.715, 4.974, 12.706], [10.085, 5.167, 11.576], [0.244, 4.514, 14.171], [1.057, 1.199, 8.369], [6.973, 10.341, 8.38], [4.412, 6.795, 5.044], [4.245, 4.676, 7.547], [9.366, 8.758, 5.192], [4.045, 2.17, 8.13], [3.998, 5.734, 11.84], [7.913, 9.271, 5.773], [8.308, 4.665, 5.949], [7.144, 5.593, 5.145], [2.264, 9.379, 8.52], [3.954, 2.723, 11.413], [2.872, 6.86, 5.765], [5.365, 10.351, 8.022], [4.713, 6.476, 9.508], [7.734, 9.245, 7.421], [3.478, 10.117, 10.796], [6.051, 6.814, 5.559], [1.52, 1.852, 10.795], [7.751, 3.126, 5.923], [4.093, 9.592, 12.266], [8.759, -0.08, 12.279], [1.735, 6.282, 12.912], [1.74, 3.904, 12.051], [1.903, 3.441, 7.009], [8.935, 7.345, 12.271], [0.908, 4.65, 6.486], [3.249, 4.463, 14.213], [1.368, 1.322, 16.424], [0.64, 10.018, 6.503], [0.274, 8.526, 6.012], [4.538, 0.976, 7.172], [0.554, 0.93, 9.916], [1.712, 7.989, 5.374], [7.356, 1.927, 11.391], [0.611, 4.853, 17.696], [2.489, 4.998, 21.933], [9.531, -0.202, 17.338], [10.462, 1.502, 21.726], [9.167, 6.77, 19.961], [2.49, 8.498, 21.936], [5.314, 1.307, 19.712], [5.029, 4.551, 15.56], [1.74, 2.746, 15.845], [10.39, 5.04, 19.548], [0.996, 1.272, 18.03], [3.956, 8.497, 23.333], [6.62, -0.246, 22.232], [7.735, 1.505, 21.934], [5.208, 5.003, 21.749], [6.62, 6.752, 22.232], [5.346, 9.921, 15.974], [5.251, -0.249, 23.706], [8.255, 5.17, 17.922], [8.066, 3.254, 23.75], [10.504, 8.435, 19.546], [8.938, 1.823, 17.828], [3.751, 1.632, 18.414], [7.733, 8.503, 21.937], [1.294, -0.384, 20.174], [3.956, 1.496, 23.334], [9.212, 1.502, 23.314], [10.505, 6.752, 23.681], [8.064, -0.245, 23.749], [10.461, 5.001, 21.726], [3.955, 4.997, 23.331], [5.207, 8.502, 21.75], [1.215, 6.701, 20.007], [1.636, 4.924, 15.972], [2.808, 6.746, 23.75], [2.759, 0.38, 16.377], [2.808, 3.247, 23.749], [5.251, 6.748, 23.707], [1.376, -0.253, 22.214], [7.019, 7.784, 15.381], [5.201, 8.683, 19.603], [1.376, 3.247, 22.212], [3.976, -0.222, 20.107], [2.807, -0.254, 23.754], [7.479, 3.234, 18.33], [9.212, 5.001, 23.314], [10.206, 1.797, 19.602], [9.111, 8.243, 17.869], [10.506, 3.249, 23.682], [1.122, 3.332, 20.065], [10.503, -0.248, 23.682], [5.251, 3.25, 23.708], [5.878, 4.121, 17.328], [5.208, 1.504, 21.751], [6.486, -0.293, 20.067], [6.279, 1.474, 17.875], [2.54, -0.232, 18.657], [7.918, -0.395, 16.173], [2.49, 1.496, 21.936], [7.756, 6.938, 18.628], [1.375, 6.748, 22.212], [9.212, 8.501, 23.314], [4.732, 1.205, 16.649], [7.735, 5.002, 21.935], [6.214, 6.889, 19.964], [9.03, 3.44, 19.769], [8.066, 6.752, 23.748], [6.62, 3.253, 22.232], [10.461, 8.502, 21.726], [1.093, 6.739, 15.554], [9.456, -0.162, 19.385], [4.206, 6.789, 14.249], [6.597, 4.955, 14.529], [10.683, 0.474, 15.703], [8.937, 5.943, 15.436], [6.062, 3.676, 10.317], [6.436, 8.462, 17.863], [3.684, 8.596, 18.278], [3.444, 5.364, 16.736], [3.812, 4.842, 19.264], [2.946, 1.769, 13.565], [0.957, 9.131, 17.855], [4.94, 2.494, 15.216], [6.512, 6.987, 13.097], [7.171, 1.255, 13.873], [0.166, 8.919, 13.153], [6.306, 3.106, 19.997], [2.996, 8.2, 15.872]]}, "run_times": ["melt and quench of 2 cells with the learned potential PET-MAD, 64 runs (160 atoms): 3,698 to 8,943 s each on 4 vCPUs (AMD EPYC, Intel Xeon).", "r²SCAN relaxation, 128 runs (160 atoms): 133 to 767 s each on 16 vCPUs (AMD EPYC, Intel Xeon).", "HSE06 single point, 4 runs (160 atoms): 456 to 1,087 s each on 16 vCPUs (AMD EPYC, Intel Xeon)."]}